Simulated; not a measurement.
{"formula": "NaBaPt2Pb4", "space_group": "Amm2", "property": "Bader charges", "method": {"name": "r²SCAN, with Bader's analysis of the density", "program": "our DFT code", "known_error": "In our tests on over 100 crystals, our DFT code's and VASP's mean charges of an element differed by 0.01 e in the median, and by about 0.3 e at most, in perchlorates, where our DFT code's match a calculation with all the electrons."}, "notes": ["A Bader charge is not an oxidation state: in a salt it's usually smaller, and in an alloy it also counts how the atoms share the space.", "Our own script averages the atoms' charges, and gives any maximum of the density on a bond between two like atoms of a non-metal or metalloid to those atoms.", "Electrons between the atoms, as in an electride, count as an atom's unless the density has a maximum there.", "The values leave out spin–orbit coupling."], "values": {"mean_charges_e": {"Na": 0.83, "Ba": 1.25, "Pt": -1.12, "Pb": 0.04}, "mean_basin_volumes_Å3": {"Na": 10.9, "Ba": 27.2, "Pt": 28.2, "Pb": 30.6}}, "structure": {"cell": {"a": 8.02, "b": 4.563, "c": 11.863}, "sites": [["Na", "2a", 0, 0, 0], ["Ba", "2b", 0.5, 0, 0.1228], ["Pt", "2a", 0, 0, 0.2714], ["Pt", "2b", 0.5, 0, 0.8492], ["Pb", "4c", 0.1964, 0, 0.7142], ["Pb", "4c", 0.2897, 0, 0.4142]], "relaxed_in": "r²SCAN", "starting_structure": "a calculated one from the Open Quantum Materials Database"}, "ground_state": {"method": "r²SCAN", "program": "our DFT code", "energy_above_hull_meV_per_atom": 2, "magnetic_order": "none"}, "run_times": {"this_property": ["Our DFT code, r²SCAN single point with Bader charges (8 atoms, 480 k-points): 74 s on 4 vCPUs (Intel Xeon)."]}}